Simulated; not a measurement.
{"material": "Pt(001) on CaO(001) (rock salt structure)", "family": "metal films on oxides and halides", "design": {"metal": "Pt(001)", "substrate": "CaO(001)"}, "interface": "Pt(001) on CaO(001) (rock salt structure)", "metal_structure": "fcc", "model": "A clean film on a clean face, at 0 K. It is strained to a common cell with at least six of its atoms to a layer, and never to a smaller one or a multiple of that, even where the two lattices match, so it usually meets the face at many different sites. The work of adhesion is the work to part them, or twice the metal's surface energy if that is less. The contact angle follows from it by the Young–Dupré equation.", "method": "r²SCAN+rVV10 with PAW at 450 eV, in the DFT code. The learned potential PET-MAD searched for the face's reconstruction and the film's placing, and DFT relaxed the lowest that it found, with the ceramic's lower half held and the film's outer layers rigid. There is no dipole correction. Each material's crystal and surface energy, and an insulator's band edges, were calculated once beforehand, and aren't among this design's timed runs.", "check_against_measurements": {"summary": "The work of adhesion was compared with published wetting, mostly read at second hand (Harding 1970, Ogino 1973, Li 1992, Gladkikh 2015, and others). Nearly all is of liquid drops, whose works were divided by 0.78, the median ratio of the liquids' measured tensions to the calculated surface energies. On 46 pairs, changes were 0.73 J/m² off, against 0.84 for predicting none, but changes of substrate alone were no better than predicting none, and Fe, Co and Ni on silica came out about 1 J/m² too low. So the least change is supported only for a change of metal. A single contact angle, fitted to all pairs, does better, at 0.60. Pairs that reacted in the laboratory were left out, though some are allowed here, such as Ti on MgO. The angle was not scored, and the height and the barrier are unchecked. Three pairs that were found later, on Y₂O₃ and BaTiO₃, were missed by 0.4 to 0.6 J/m², and leave those figures nearly as they are. Only 16 of the listed crystals were compared, so the rest are unchecked, as are films of Sb, Bi and compounds.", "properties": {"work of adhesion": {"bar": "missed, with an error in a change of 0.73 J/m² where at most 0.45 was allowed, and 73% of signs right where 80% were needed", "least_change_taken_as_resolved": "0.8 J/m²"}}, "failed": {"a work of adhesion's change between two substrates": "an error in a change of 0.68 J/m², against a bar of 0.45 and 0.60 for predicting no change"}}, "work_of_adhesion_J_per_m2": 1.24, "work_to_part_J_per_m2": 1.24, "work_to_part_before_sides_relax_J_per_m2": 1.72, "work_to_part_by_PET_MAD_J_per_m2": 0.72, "given_back_as_sides_relax_J_per_m2": {"film": 0.29, "ceramic": 0.19}, "contact_angle_degrees": 120, "metal_surface_energy_J_per_m2": 2.5, "ceramic_surface_energy_mean_of_both_faces_J_per_m2": 0.93, "first_layer_above_highest_ceramic_atom_angstrom": 2.44, "first_layer_to_nearest_ceramic_atom": {"Pt–Ca": {"least_angstrom": 2.77, "mean_angstrom": 2.99, "film_atoms": 13, "film_atoms_near_the_least": 9, "near_means_within_angstrom": 0.35}, "Pt–O": {"least_angstrom": 2.19, "mean_angstrom": 2.96, "film_atoms": 13, "film_atoms_near_the_least": 4, "near_means_within_angstrom": 0.35}}, "in_the_top_angstrom_of_a_cell_of_the_bare_face": "1 Ca and 1 O", "area_angstrom2": 102.8, "film_principal_strains": [0.0131, 0.0131], "angle_as_laid_between_film_shortest_in_plane_bond_and_face_shortest_repeat_degrees": 33.7, "k_mesh": [3, 3, 1], "electron_barrier_with_HSE06_edges_eV": 3.33, "ceramic_HSE06_gap_on_its_mesh_eV": 5.31, "barrier_range_over_the_middle_atoms_eV": 0.57, "barrier_definition": "The bulk's HSE06 conduction edge, lined up on the electrostatic potential at the slab's middle atoms, less the slab's r²SCAN+rVV10 Fermi level. The range is the span of those atoms' line-ups. That span is between single sites of a thin, relaxed slab, and isn't the mean's error. In 173 test designs the innermost atoms alone moved the mean by at most about 0.25 eV.", "bulk_HSE06_and_r2SCAN_edges_seconds_on_16_CPUs": 8, "structure_relaxed_by_PET_MAD": {"cell_angstrom": [[10.139, 0.0, 0.0], [0.0, 10.139, 0.0], [0.0, 0.0, 26.73]], "elements": ["Ca", "Ca", "Ca", "Ca", "Ca", "Ca", "Ca", "Ca", "Ca", "O", "O", "O", "O", "O", "O", "O", "O", "O", "Ca", "Ca", "Ca", "Ca", "Ca", "Ca", "Ca", "Ca", "Ca", "O", "O", "O", "O", "O", "O", "O", "O", "O", "Ca", "Ca", "Ca", "Ca", "Ca", "Ca", "Ca", "Ca", "Ca", "O", "O", "O", "O", "O", "O", "O", "O", "O", "Ca", "Ca", "Ca", "Ca", "Ca", "Ca", "Ca", "Ca", "Ca", "O", "O", "O", "O", "O", "O", "O", "O", "O", "Pt", "Pt", "Pt", "Pt", "Pt", "Pt", "Pt", "Pt", "Pt", "Pt", "Pt", "Pt", "Pt", "Pt", "Pt", "Pt", "Pt", "Pt", "Pt", "Pt", "Pt", "Pt", "Pt", "Pt", "Pt", "Pt", "Pt", "Pt", "Pt", "Pt", "Pt", "Pt", "Pt", "Pt", "Pt", "Pt", "Pt", "Pt", "Pt", "Pt", "Pt", "Pt", "Pt", "Pt", "Pt", "Pt", "Pt", "Pt", "Pt", "Pt", "Pt", "Pt"], "positions_angstrom": [[1.69, 1.689, 5.5], [1.69, 5.069, 5.5], [1.69, 8.449, 5.5], [5.07, 1.689, 5.5], [5.07, 5.069, 5.5], [5.07, 8.449, 5.5], [8.45, 1.689, 5.5], [8.45, 5.069, 5.5], [8.45, 8.449, 5.5], [0.0, 3.379, 5.522], [0.0, 6.759, 5.522], [0.0, 10.139, 5.522], [3.38, 3.379, 5.522], [3.38, 6.759, 5.522], [3.38, 10.139, 5.522], [6.76, 3.379, 5.522], [6.76, 6.759, 5.522], [6.76, 10.139, 5.522], [0.0, 0.0, 7.859], [0.0, 3.38, 7.859], [0.0, 6.76, 7.859], [3.38, 0.0, 7.859], [3.38, 3.38, 7.859], [3.38, 6.76, 7.859], [6.76, 0.0, 7.859], [6.76, 3.38, 7.859], [6.76, 6.76, 7.859], [1.69, 1.69, 7.859], [1.69, 5.07, 7.859], [1.69, 8.45, 7.859], [5.07, 1.69, 7.859], [5.07, 5.07, 7.859], [5.07, 8.45, 7.859], [8.45, 1.69, 7.859], [8.45, 5.07, 7.859], [8.45, 8.45, 7.859], [1.689, 1.676, 10.251], [1.691, 5.082, 10.251], [1.69, 8.448, 10.24], [5.061, 1.672, 10.291], [5.053, 5.08, 10.288], [5.057, 8.45, 10.252], [8.469, 1.68, 10.292], [8.461, 5.087, 10.288], [8.463, 8.448, 10.251], [-0.055, 3.386, 10.288], [-0.02, 6.737, 10.24], [-0.022, 0.022, 10.24], [3.437, 3.376, 10.286], [3.405, 6.74, 10.239], [3.402, 0.024, 10.24], [6.762, 3.382, 10.394], [6.756, 6.704, 10.286], [6.766, 0.057, 10.287], [0.027, -0.079, 12.727], [0.108, 3.364, 12.724], [0.079, 6.784, 12.73], [3.304, -0.026, 12.728], [3.278, 3.393, 12.716], [3.357, 6.835, 12.729], [6.747, -0.103, 12.722], [6.761, 3.382, 12.775], [6.776, 6.865, 12.719], [1.696, 1.682, 12.484], [1.688, 5.081, 12.485], [1.694, 8.45, 12.479], [5.099, 1.618, 12.887], [4.997, 5.041, 12.891], [5.063, 8.447, 12.485], [8.525, 1.718, 12.894], [8.422, 5.147, 12.901], [8.461, 8.455, 12.484], [15.198, 11.421, 15.008], [8.888, 11.813, 15.015], [6.773, 13.516, 15.535], [12.918, 12.747, 15.488], [10.726, 14.295, 15.495], [8.454, 15.654, 15.021], [5.983, 17.49, 15.49], [14.795, 15.206, 15.012], [12.222, 16.648, 15.496], [9.889, 18.192, 15.493], [7.535, 9.54, 15.491], [13.772, 18.984, 15.494], [11.431, 10.392, 15.492], [5.582, 9.283, 17.333], [9.456, 10.068, 17.323], [7.129, 11.56, 17.3], [13.454, 10.822, 17.317], [10.986, 12.339, 17.332], [8.713, 13.886, 17.306], [6.384, 15.466, 17.303], [14.946, 13.142, 17.299], [12.67, 14.694, 17.33], [10.206, 16.215, 17.325], [7.936, 17.739, 17.33], [14.201, 16.962, 17.322], [11.83, 18.588, 17.366], [15.34, 11.173, 19.267], [9.101, 11.953, 19.267], [6.761, 13.513, 19.267], [13.001, 12.733, 19.267], [10.661, 14.293, 19.267], [8.321, 15.852, 19.267], [5.981, 17.412, 19.267], [14.561, 15.073, 19.267], [12.221, 16.632, 19.267], [9.881, 18.192, 19.267], [7.541, 9.613, 19.267], [13.781, 18.972, 19.267], [11.441, 10.393, 19.267], [5.591, 9.223, 21.23], [9.491, 10.003, 21.23], [7.151, 11.563, 21.23], [13.391, 10.783, 21.23], [11.051, 12.343, 21.23], [8.711, 13.903, 21.23], [6.371, 15.462, 21.23], [14.95, 13.123, 21.23], [12.611, 14.682, 21.23], [10.271, 16.242, 21.23], [7.931, 17.802, 21.23], [14.171, 17.022, 21.23], [11.831, 18.582, 21.23]]}, "structure_relaxed_by_DFT": {"cell_angstrom": [[10.139, 0.0, 0.0], [0.0, 10.139, 0.0], [0.0, 0.0, 26.73]], "elements": ["Ca", "Ca", "Ca", "Ca", "Ca", "Ca", "Ca", "Ca", "Ca", "O", "O", "O", "O", "O", "O", "O", "O", "O", "Ca", "Ca", "Ca", "Ca", "Ca", "Ca", "Ca", "Ca", "Ca", "O", "O", "O", "O", "O", "O", "O", "O", "O", "Ca", "Ca", "Ca", "Ca", "Ca", "Ca", "Ca", "Ca", "Ca", "O", "O", "O", "O", "O", "O", "O", "O", "O", "Ca", "Ca", "Ca", "Ca", "Ca", "Ca", "Ca", "Ca", "Ca", "O", "O", "O", "O", "O", "O", "O", "O", "O", "Pt", "Pt", "Pt", "Pt", "Pt", "Pt", "Pt", "Pt", "Pt", "Pt", "Pt", "Pt", "Pt", "Pt", "Pt", "Pt", "Pt", "Pt", "Pt", "Pt", "Pt", "Pt", "Pt", "Pt", "Pt", "Pt", "Pt", "Pt", "Pt", "Pt", "Pt", "Pt", "Pt", "Pt", "Pt", "Pt", "Pt", "Pt", "Pt", "Pt", "Pt", "Pt", "Pt", "Pt", "Pt", "Pt", "Pt", "Pt", "Pt", "Pt", "Pt", "Pt"], "positions_angstrom": [[1.69, 1.689, 5.5], [1.69, 5.069, 5.5], [1.69, 8.449, 5.5], [5.07, 1.689, 5.5], [5.07, 5.069, 5.5], [5.07, 8.449, 5.5], [8.45, 1.689, 5.5], [8.45, 5.069, 5.5], [8.45, 8.449, 5.5], [0.0, 3.379, 5.522], [0.0, 6.759, 5.522], [0.0, 10.139, 5.522], [3.38, 3.379, 5.522], [3.38, 6.759, 5.522], [3.38, 10.139, 5.522], [6.76, 3.379, 5.522], [6.76, 6.759, 5.522], [6.76, 10.139, 5.522], [0.0, 0.0, 7.859], [0.0, 3.38, 7.859], [0.0, 6.76, 7.859], [3.38, 0.0, 7.859], [3.38, 3.38, 7.859], [3.38, 6.76, 7.859], [6.76, 0.0, 7.859], [6.76, 3.38, 7.859], [6.76, 6.76, 7.859], [1.69, 1.69, 7.859], [1.69, 5.07, 7.859], [1.69, 8.45, 7.859], [5.07, 1.69, 7.859], [5.07, 5.07, 7.859], [5.07, 8.45, 7.859], [8.45, 1.69, 7.859], [8.45, 5.07, 7.859], [8.45, 8.45, 7.859], [1.689, 1.676, 10.231], [1.69, 5.081, 10.231], [1.69, 8.448, 10.216], [5.063, 1.672, 10.262], [5.052, 5.075, 10.263], [5.057, 8.448, 10.231], [8.466, 1.682, 10.264], [8.455, 5.085, 10.265], [8.462, 8.448, 10.231], [-0.045, 3.385, 10.286], [-0.021, 6.737, 10.247], [-0.022, 0.019, 10.247], [3.425, 3.372, 10.286], [3.401, 6.738, 10.247], [3.4, 0.02, 10.247], [6.758, 3.378, 10.381], [6.752, 6.713, 10.286], [6.766, 0.044, 10.285], [0.03, -0.066, 12.671], [0.09, 3.375, 12.664], [0.064, 6.788, 12.671], [3.315, -0.033, 12.672], [3.286, 3.38, 12.666], [3.349, 6.822, 12.672], [6.757, -0.094, 12.664], [6.758, 3.377, 12.728], [6.762, 6.85, 12.667], [1.696, 1.679, 12.48], [1.681, 5.076, 12.48], [1.689, 8.448, 12.45], [5.104, 1.609, 12.843], [4.991, 5.031, 12.842], [5.06, 8.439, 12.48], [8.525, 1.722, 12.835], [8.414, 5.143, 12.834], [8.458, 8.454, 12.48], [15.256, 11.322, 14.991], [8.932, 11.868, 14.985], [6.754, 13.514, 15.493], [12.958, 12.738, 15.414], [10.709, 14.291, 15.412], [8.404, 15.684, 14.984], [5.979, 17.455, 15.416], [14.709, 15.155, 14.991], [12.217, 16.649, 15.395], [9.888, 18.192, 15.396], [7.533, 9.565, 15.412], [13.763, 18.974, 15.396], [11.435, 10.385, 15.395], [5.578, 9.294, 17.216], [9.466, 10.059, 17.225], [7.133, 11.552, 17.206], [13.439, 10.807, 17.226], [10.983, 12.337, 17.218], [8.724, 13.887, 17.204], [6.389, 15.479, 17.207], [14.936, 13.144, 17.209], [12.677, 14.697, 17.217], [10.215, 16.223, 17.225], [7.938, 17.74, 17.219], [14.189, 16.973, 17.227], [11.826, 18.586, 17.264], [15.338, 11.176, 19.123], [9.099, 11.956, 19.123], [6.759, 13.516, 19.123], [12.998, 12.736, 19.123], [10.659, 14.296, 19.123], [8.319, 15.856, 19.123], [5.979, 17.416, 19.123], [14.558, 15.076, 19.123], [12.218, 16.636, 19.123], [9.879, 18.196, 19.123], [7.539, 9.617, 19.123], [13.778, 18.976, 19.123], [11.439, 10.397, 19.123], [5.589, 9.227, 21.086], [9.489, 10.006, 21.086], [7.149, 11.566, 21.086], [13.388, 10.786, 21.086], [11.049, 12.346, 21.086], [8.709, 13.906, 21.086], [6.369, 15.466, 21.086], [14.948, 13.126, 21.086], [12.608, 14.686, 21.086], [10.269, 16.246, 21.086], [7.929, 17.806, 21.086], [14.168, 17.026, 21.086], [11.828, 18.586, 21.086]]}, "notes_on_the_results": {"warnings": ["The ceramic's top, from which the height is taken, is at its highest O, and 0.22 Å above the bare face's. Of the atoms in its outer 1 Å, 4 of 9 O have risen by 0.24 to 0.25 Å, 1 of 9 Ca has risen by 0.11 Å and 5 of 9 O have sunk by 0.12 to 0.15 Å. The rest have kept their heights within 0.1 Å."]}, "run_times": ["search of a film's placings with PET-MAD (124 atoms): 85 s on 16 vCPUs (Intel Xeon).", "r²SCAN+rVV10 relaxation of a slab, 5 runs (52 to 124 atoms): 62 to 717 s each on 16 vCPUs (AMD EPYC, Intel Xeon).", "r²SCAN+rVV10 levels of a slab (124 atoms): 290 s on 16 vCPUs (Intel Xeon)."]}